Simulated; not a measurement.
{"formula": "K4Y3ScO8", "space_group": "R-3m", "property": "relaxed structure and formation energy", "method": {"name": "r²SCAN", "program": "dft", "known_error": "On oxides and halides in our tests, it missed measured formation enthalpies by 0.07 eV per atom and volumes by 1% on average. Its competing phases and elements may have used any of our builds. Put on one zero, their energies agreed within 0.13 meV per atom in nine of ten, but about one magnetic run in fifty ended in another state."}, "notes": ["A learned potential took the relaxation's first steps, and DFT finished it. No distortion of lower symmetry was looked for, except any that an order of spins or orbitals brings, so the crystal may be unstable against one.", "The hull is built from a list of measured and predicted phases of these elements, in the same method. Most of those were relaxed by a learned potential and then loosely by DFT, which in a few left the potential's cell as it was.", "In our tests the cohesive energies of 22 transition metals missed by 0.4 eV per atom on average, and a compound carries its elements' errors in proportion.", "A label such as K1 counts that element's sites, in the structure's order.", "Our list of phases has no other structure of this formula, so none was compared.", "The gap in r²SCAN is typically 20 to 30% too narrow, by our tests."], "caution": "Some of these results are doubtful; see the notes after them.", "values": {"formation_energy_eV_per_atom": -3.001, "energy_above_hull_meV_per_atom": 17, "cohesive_energy_eV_per_atom": 5.66, "band_gap_eV": 4.36, "density_g_per_cm3": 4.01, "volume_Å3_per_atom": 15.43, "magnetic_order": "none", "dimensions_of_bonding": 3, "is_polar": false, "nearest_neighbours_Å": {"Sc–O": 2.2, "Y–O": 2.28, "K–O": 2.75}, "neighbours": {"K1": "6 O at 2.82 Å [KO₆ octahedron, angles 77 to 103°]", "K2": "6 O at 2.75 Å [KO₆ octahedron, angles 73 to 107°]", "Y": "6 O (2 at 2.28 and 4 at 2.30 Å) [YO₆ octahedron, angles 80 to 100°]", "Sc": "6 O at 2.20 Å [ScO₆ octahedron, angles 84 to 96°]", "O1": "3 Y at 2.28 Å and 3 K at 2.75 Å", "O2": "1 Sc at 2.20 Å, 2 Y at 2.30 Å and 3 K (2 at 2.75 and 1 at 2.82 Å)"}, "shortest_distances_of_other_pairs_Å": {"K–K": 3.4, "Y–Y": 3.4, "Y–Sc": 3.4, "K–Y": 3.66, "K–Sc": 3.66}, "lowest_mixture_of_other_formulas": [{"formula": "KYO2", "space_group": "R-3m", "share_of_atoms": 0.75, "formation_energy_eV_per_atom": -3.015, "structure_is_from": "the Materials Project"}, {"formula": "KScO2", "space_group": "R-3m", "share_of_atoms": 0.25, "formation_energy_eV_per_atom": -3.025, "structure_is_from": "the Materials Project"}], "energy_above_that_mixture_meV_per_atom": 17}, "structure": {"cell": {"a": 6.796, "c": 18.522}, "sites": [["K", "3a", 0, 0, 0], ["K", "9e", 0.5, 0, 0], ["Y", "9d", 0.5, 0, 0.5], ["Sc", "3b", 0, 0, 0.5], ["O", "6c", 0, 0, 0.2291], ["O", "18h", 0.1604, 0.8396, 0.561]], "relaxed_in": "r²SCAN", "before_relaxation": {"source": "a calculated one from the Alexandria database", "space_group": "R-3m", "cell": {"a": 6.863, "c": 18.728}, "sites": [["K", "3a", 0, 0, 0], ["K", "9e", 0.5, 0, 0], ["Y", "9d", 0.5, 0, 0.5], ["Sc", "3b", 0, 0, 0.5], ["O", "6c", 0, 0, 0.2291], ["O", "18h", 0.1604, 0.8396, 0.5609]]}}, "notes_on_the_results": {"notes": ["Through its 6 O, Y shares edges with 4 Y and 2 Sc. Through its 6 O, Sc shares edges with 6 Y. That count leaves out K.", "The formation energy is relative to bcc K, hcp Y (ferromagnetic in r²SCAN, unlike the real metal; the moments lower that metal by about 40 meV per Y atom), hcp Sc (ferromagnetic in r²SCAN, unlike the real metal; the moments lower that metal by about 40 meV per Sc atom) and O₂ molecules.", "No moments survive from a start with parallel spins.", "Whether the band gap is direct is left open, since the calculated cell is nearly 4 copies of a smaller one, whose bands it folds together."]}, "run_times": {"relaxation_and_ground_state": ["The learned potential PET-MAD, first guess at the structure, which DFT may not use (16 atoms): 13 s on 4 vCPUs (Intel Xeon).", "r²SCAN single point, 2 runs (16 atoms): 8 s (50 k-points, spin-polarised) and 14 s (196 k-points) on 4 vCPUs (Intel Xeon).", "r²SCAN relaxation (16 atoms, 50 k-points, 5 steps): 14 s on 4 vCPUs (Intel Xeon).", "r²SCAN single point with band energies, 2 runs (16 atoms, 50 k-points): 8 s (bands at 3 k-points) and 15 s (bands at 32 k-points) on 4 vCPUs (Intel Xeon).", "Together these used 4.8 vCPU-minutes."]}}